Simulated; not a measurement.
{"formula": "IrAuIn4", "space_group": "P4/mmm", "property": "relaxed structure and formation energy", "method": {"name": "r²SCAN", "program": "dft", "known_error": "On alloys and other crystals with few anions or none in our tests, it missed measured formation enthalpies by 0.05 eV per atom and volumes by 1.5% on average. Its competing phases and elements may have used one too. Put on one zero, their energies agreed within 0.13 meV per atom in nine of ten, but about one magnetic run in fifty ended in another state."}, "notes": ["A learned potential took the relaxation's first steps, and DFT finished it. No distortion of lower symmetry was looked for, except any that an order of spins or orbitals brings, so the crystal may be unstable against one.", "The values with spin–orbit coupling rest on a further run, with no atom moved. All the others leave it out.", "The hull is built from a list of measured and predicted phases of these elements, in the same method. Most of those were relaxed by a learned potential and then loosely by DFT, which in a few left the potential's cell as it was.", "In our tests the cohesive energies of 22 transition metals missed by 0.4 eV per atom on average, and a compound carries its elements' errors in proportion.", "The states at the Fermi level are averaged over about 0.1 eV.", "The formation energy is relative to fcc Ir, fcc Au and tetragonal In.", "Our list of phases has no other structure of this formula, so none was compared."], "structure": {"cell": {"a": 4.53, "c": 6.546}, "sites": [["Ir", "1a", 0, 0, 0], ["Au", "1d", 0.5, 0.5, 0.5], ["In", "4i", 0, 0.5, 0.2378]], "relaxed_in": "r²SCAN", "before_relaxation": {"source": "a calculated one from the Alexandria database", "space_group": "P4/mmm", "cell": {"a": 4.568, "c": 6.683}, "sites": [["Ir", "1a", 0, 0, 0], ["Au", "1d", 0.5, 0.5, 0.5], ["In", "4i", 0, 0.5, 0.2365]]}}, "values": {"formation_energy_eV_per_atom": -0.315, "energy_above_hull_meV_per_atom": 0, "cohesive_energy_eV_per_atom": 3.67, "band_gap_eV": 0.0, "states_at_fermi_level_per_eV_per_atom": 0.46, "unenhanced_sommerfeld_coefficient_mJ_per_K2_per_mol_of_atoms": 1.09, "density_g_per_cm3": 10.49, "volume_Å3_per_atom": 22.39, "magnetic_order": "none", "formation_energy_with_spin_orbit_eV_per_atom": -0.32, "band_gap_with_spin_orbit_eV": 0.0, "states_at_fermi_level_with_spin_orbit_per_eV_per_atom": 0.47, "dimensions_of_bonding": 3, "is_polar": false, "nearest_neighbours_Å": {"Ir–In": 2.75, "Au–In": 2.84}, "neighbours": {"Ir": "8 In at 2.75 Å [cube]", "Au": "8 In at 2.84 Å [cube]", "In": "2 Ir at 2.75 Å, 2 Au at 2.84 Å and 6 In (1 at 3.11, 4 at 3.20 and 1 at 3.43 Å)"}, "lowest_mixture_of_other_formulas": [{"formula": "AuIn2", "space_group": "Fm-3m", "share_of_atoms": 0.5, "formation_energy_eV_per_atom": -0.312, "structure_is_from": "the Materials Project"}, {"formula": "IrIn2", "space_group": "Fm-3m", "share_of_atoms": 0.5, "formation_energy_eV_per_atom": -0.282, "structure_is_from": "Alexandria"}], "energy_above_that_mixture_meV_per_atom": -18}, "notes_on_the_results": {"notes": ["The relaxed crystal is itself among the listed phases, one from Alexandria.", "No lower state came from starting with parallel or opposed spins."]}, "run_times": {"relaxation_and_ground_state": ["The learned potential PET-MAD, first guess at the structure, which DFT may not use (6 atoms): 9 s on 4 vCPUs (Intel Xeon).", "r²SCAN single point, 10 runs: from 11 s (6 atoms, 256 k-points, spin-polarised, light settings) to 42 s (12 atoms, 128 k-points, spin-polarised, light settings) on 4 vCPUs (AMD EPYC), summing to 3.1 min.", "r²SCAN relaxation (6 atoms, 256 k-points, 4 steps): 14 s on 4 vCPUs (AMD EPYC).", "r²SCAN relaxation (6 atoms, 640 k-points, 4 steps): 9 s on 16 vCPUs (AMD EPYC).", "r²SCAN single point with band energies (6 atoms, 360 k-points, bands at 157 k-points): 16 s on 4 vCPUs (AMD EPYC).", "r²SCAN single point with density of states (6 atoms, 245 k-points, 1,960-point k-mesh for the density of states): 12 s on 4 vCPUs (AMD EPYC).", "r²SCAN+SOC single point with density of states (6 atoms, 245 k-points, 1,960-point k-mesh for the density of states): 19 s on 16 vCPUs (AMD EPYC).", "Together these used 23 vCPU-minutes."]}}